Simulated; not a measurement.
{"formula": "AgInS2", "space_group": "Pmn2_1", "property": "plasma frequency and Fermi velocity", "method": {"name": "r²SCAN+rVV10", "program": "The DFT code and BoltzTraP2 26.3.1", "known_error": "In our tests on 28 metals, its plasma frequencies missed the measured ones by 13% in the median and were mostly too high, most of all in the magnets Fe and FeSn, at 1.7 and 2.6 times the measured."}, "notes": ["BoltzTraP2 interpolated the bands from 8740 irreducible k-points. The sums over the Fermi surface are at 300 K, without spin–orbit coupling. The plasma frequency is Drude's, unscreened. All electrons are taken to have one mean free path λ, which isn't calculated. Correlations that make electrons heavier are left out.", "The remaining notes are on the crystal's structure and ground state.", "r²SCAN+rVV10 puts Cu's and Ag's filled d levels too high, so such a compound's gap is typically 0.6 to 1.1 eV too narrow, and can close."], "caution": "Some of these results are doubtful; see the notes after them.", "structure": {"cell": {"a": 4.116, "b": 8.256, "c": 5.773}, "sites": [["Ag", "2a", 0, 0.1149, 0], ["In", "2a", 0, 0.637, 0.0241], ["S", "2a", 0, 0.3791, 0.2643], ["S", "2a", 0, 0.8731, 0.2579]], "relaxed_in": "r²SCAN+rVV10", "starting_structure": "a calculated one from the Alexandria database"}, "values": {"plasma_frequency_eV": 0.51, "rms_fermi_velocity_1e5_m_per_s": 2.61, "resistivity_times_mean_free_path_1e-16_ohm_m2": 579, "lowest_plasma_frequency_eV": 0.34, "highest_plasma_frequency_eV": 0.67, "resistivity_times_mean_free_path_along_best_axis_1e-16_ohm_m2": 297, "resistivity_times_mean_free_path_along_worst_axis_1e-16_ohm_m2": null}, "ground_state": {"method": "r²SCAN+rVV10", "program": "dft", "energy_above_hull_meV_per_atom": 84, "magnetic_order": "none"}, "notes_on_the_results": {"notes": ["The plasma frequency is 0.67 eV along a, 0.45 along c and 0.34 along b, with a root mean square of 0.51. On their own k-mesh, these sums have 0.035 states per eV and atom at the Fermi level.", "The resistivity times λ is 297 × 10⁻¹⁶ Ω m² along a, 847 along c and 1600 along b, with a harmonic mean of 579. A product of over 999 isn't given as a value, since it is only rough, and the k-mesh's noise can make it far too low.", "In this method it has few carriers, whose number rests on a slight overlap of the bands, so these figures are only rough.", "The remaining notes are on the crystal's structure and ground state.", "The crystal lies 84 meV per atom above another structure of this formula, a measured one (COD 1509402) in space group I-42d."]}, "run_times": {"this_property": ["r²SCAN+rVV10 single point with band energies, 16 runs (8 atoms, 240 k-points): from 10 s (bands at 84 k-points) to 49 s (bands at 1,748 k-points) on 16 vCPUs (AMD EPYC), summing to 7.8 min.", "BoltzTraP2, band interpolation and Boltzmann transport, 4 runs (8 atoms, 2 bands): from 3 s (84 irreducible k-points) to 11 s (1,176 irreducible k-points) on 4 vCPUs (Intel Xeon), summing to 20 s.", "BoltzTraP2, band interpolation and Boltzmann transport, 2 runs (8 atoms, 2 bands): 32 s (3,244 irreducible k-points) and 6.0 min (8,740 irreducible k-points) on 32 vCPUs.", "Together these used 5.6 vCPU-hours."]}}